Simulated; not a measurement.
{"formula": "Sr3Pd4Ge4", "space_group": "I-43m", "property": "orbital make-up of the electronic states", "method": {"name": "r²SCAN, with Löwdin's projections of the states", "program": "our DFT code", "known_error": "In our tests on 61 crystals, our DFT code and VASP agreed within 0.05 eV on a centre and 1 point on a share nine times in ten, but another choice of orbitals often changes a share by 10 to 60% of itself, and typically moves a centre by 0.1 eV, or by 0.3 for an early metal's d and 0.7 for a metal's p."}, "notes": ["Our DFT code projects the states on free atoms' orbitals, made orthogonal by Löwdin's method, and our own script averages over energy, so counts and shares are approximate.", "A shell's centre is the mean energy of the middle 80% of its filled states, over all its element's atoms, and its marks are the means around their 10% and 90% points. Its count includes its share of the bonds, so a formally empty shell has one too.", "Energies are from the Fermi level, and states are counted down to −12 eV, or −17 for Ge 4s and Ge 4p. A shell may have gaps between its marks, so its centre is a mean and needn't be a level. Weight in a distant band can pull a mark far out, and the centre too.", "Densities of states are of both spins, and are converged to about 5%, except beside narrow peaks and in dips. Those at the Fermi level are averaged over about 0.1 eV, so beside a steep edge they take in its tail.", "The rest of the states lies in shells that aren't named, such as most elements' outer s, or in no orbital, as between the atoms. Most metals' empty p shells aren't projected on, so their neighbours' counts and shares take in part of that weight.", "The empty d shell of Sr is projected on for the shares, and not for the counts.", "The d shell of Sr is wide enough to take in part of the neighbours' states, so its weight at the Fermi level can be too high."], "values": {"filled_shells": {"Pd 4d": {"electrons_per_atom": 9.3, "centre_eV": -3.58, "lower_mark_eV": -4.9, "upper_mark_eV": -2.1}, "Ge 4s": {"electrons_per_atom": 1.6, "centre_eV": -8.75, "lower_mark_eV": -9.7, "upper_mark_eV": -3.5}, "Ge 4p": {"electrons_per_atom": 3.2, "centre_eV": -2.7, "lower_mark_eV": -4.9, "upper_mark_eV": -0.3}}, "states_at_the_fermi_level_per_eV_per_atom": 0.57, "mean_states_per_eV_per_atom_in_ranges_from_the_fermi_level": {"−1.5 to 0 eV": 0.49, "−0.3 to 0 eV": 0.6, "0 to 0.3 eV": 0.44, "0 to 1.5 eV": 0.39}, "shares_at_the_fermi_level_percent": {"Ge 4p": 44, "Pd 4d": 25, "Sr 4d": 24, "Ge 4s": 2, "the rest": 6}, "states_at_the_fermi_level_per_eV_per_atom_of_its_element": {"Sr 4d": 0.49, "Pd 4d": 0.39, "Ge 4s": 0.036, "Ge 4p": 0.68}}, "structure": {"cell": {"a": 7.849}, "sites": [["Sr", "6b", 0, 0.5, 0.5], ["Pd", "8c", 0.1402, 0.1402, 0.1402], ["Ge", "8c", 0.3174, 0.3174, 0.3174]], "relaxed_in": "r²SCAN", "starting_structure": "a calculated one from the Alexandria database"}, "ground_state": {"method": "r²SCAN", "program": "our DFT code", "energy_above_hull_meV_per_atom": 80, "magnetic_order": "none"}, "notes_on_the_results": {"notes": ["Within 1.5 eV of the Fermi level the density of states, per eV and atom and averaged over about 0.1 eV, is highest (0.72) at −0.30 eV. It stays above half of that from −0.47 to +0.47 eV. Within 1.5 eV of the Fermi level it is lowest (0.25) at −0.80 eV.", "The remaining notes are on the crystal's structure and ground state.", "The crystal lies 80 meV per atom above another structure of this formula, one from OQMD in space group Immm."]}, "run_times": {"this_property": ["Our DFT code, r²SCAN single point with density of states, 2 runs (11 atoms, 7×7×7 k-mesh, 12×12×12 k-mesh for the density of states): 14 to 50 s each on 16 vCPUs.", "Of these, the runs added for the analysis of the shells (methods run: r²SCAN) used 3.7 vCPU-minutes.", "Of these, the runs added for the analysis of the Fermi level (methods run: r²SCAN) used 13 vCPU-minutes.", "A calculation may also rest on runs that weren't added for it."]}}